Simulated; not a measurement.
{"series": "β-Hydride elimination from iBu in M(iBu)(NMe2)3, in the gas", "what_changes": "the central atom, M", "about": "These values are gathered from the members' own records, and the series may have further members that aren't given here. A pair of members is compared in the methods that have both. The methods disagree on it if two put it in opposite orders, each by more than any stated margin, and it's otherwise too close to tell if one is within that margin. Signs are counted likewise. A percentage is null where the mean size is within the margin. Agreement between methods doesn't show that they're right.", "quantities": [{"quantity": "the reaction's enthalpy at 298 K, in kJ/mol", "methods_and_checks": ["Single points, in Gaussian bases, on PBE0-D3(BJ) structures, with shared vibrational and spin–orbit terms. CCSD(T) is in a triple-zeta basis, with MP2's correction to quadruple zeta. A member may never have been made. The check that follows covers only the members that are marked as within it. On 16 measured enthalpies of reductive elimination (of H2, CH4, SiH4 or a halogen, mostly from groups 13 and 14), ωB97M-V is off by a mean of 11 kJ/mol (3.7%), and passes the marks that were set beforehand."], "members": [{"member": "Ti(iBu)(NMe2)3", "ωB97M-V": 101.4, "PBE0-D3(BJ)": 111.9, "r²SCAN-D4": 104.7, "ωB97M(2)": 104.2, "CCSD(T)": 105.8}, {"member": "Zr(iBu)(NMe2)3", "ωB97M-V": 98.1, "PBE0-D3(BJ)": 108.2, "r²SCAN-D4": 99.9, "ωB97M(2)": 100.2, "CCSD(T)": 100.0}, {"member": "Hf(iBu)(NMe2)3", "ωB97M-V": 100.3, "PBE0-D3(BJ)": 109.0, "r²SCAN-D4": 100.6, "ωB97M(2)": 103.7}, {"member": "Si(iBu)(NMe2)3", "ωB97M-V": 110.1, "PBE0-D3(BJ)": 114.4, "r²SCAN-D4": 105.9, "ωB97M(2)": 108.3, "CCSD(T)": 105.8}], "agreement": {"margin": 4.0, "all methods": {"on_each_member's_sign": {"agree": 4, "disagree": 0}, "on_each_pair's_order": {"agree": 2, "disagree": 0, "too_close_to_tell": 4}}, "PBE0-D3(BJ) against ωB97M-V": {"on_each_member's_sign": {"agree": 4, "disagree": 0}, "on_each_pair's_order": {"agree": 2, "disagree": 0, "too_close_to_tell": 4}, "mean_difference": 8.4, "mean_absolute_difference_as_percent_of_the_mean_size": 8.2, "mean_absolute_difference_in_changes_between_members_as_percent_of_their_mean_size": 53.9}, "r²SCAN-D4 against ωB97M-V": {"on_each_member's_sign": {"agree": 4, "disagree": 0}, "on_each_pair's_order": {"agree": 2, "disagree": 0, "too_close_to_tell": 4}, "mean_difference": 0.3, "mean_absolute_difference_as_percent_of_the_mean_size": 2.3, "mean_absolute_difference_in_changes_between_members_as_percent_of_their_mean_size": 64.7}, "ωB97M(2) against ωB97M-V": {"on_each_member's_sign": {"agree": 4, "disagree": 0}, "on_each_pair's_order": {"agree": 3, "disagree": 0, "too_close_to_tell": 3}, "mean_difference": 1.63, "mean_absolute_difference_as_percent_of_the_mean_size": 2.5, "mean_absolute_difference_in_changes_between_members_as_percent_of_their_mean_size": 43.9}, "CCSD(T) against ωB97M-V": {"on_each_member's_sign": {"agree": 3, "disagree": 0}, "on_each_pair's_order": {"agree": 1, "disagree": 0, "too_close_to_tell": 2}, "mean_difference": 0.667, "mean_absolute_difference_as_percent_of_the_mean_size": 3.4, "mean_absolute_difference_in_changes_between_members_as_percent_of_their_mean_size": 72.5}}}, {"quantity": "the saddle point's enthalpy over the separate reactants at 298 K, in kJ/mol", "methods_and_checks": ["Single points, in Gaussian bases, on PBE0-D3(BJ) structures, with shared vibrational and spin–orbit terms. CCSD(T) is in a triple-zeta basis, with MP2's correction to quadruple zeta. A member may never have been made. The check that follows covers only the members that are marked as within it. A check on 9 measured activation energies (of β-hydride elimination from alkyls of B, Al and Ga, and of the decay of SiH4, Si2H6 and GeH4) missed its marks, as only 5 gave a saddle in PBE0. With ωB97M-V added for such saddles, 9 of the same cases give one, and ωB97M-V is off by a mean of 10 kJ/mol (6.3%), and most on Si2H6, whose saddle lies under its products. Its changes between like molecules are 83% off, and too few are clear for a verdict."], "members": [{"member": "Ti(iBu)(NMe2)3", "ωB97M-V": 136.5, "PBE0-D3(BJ)": 137.4, "r²SCAN-D4": 131.4, "ωB97M(2)": 135.9, "CCSD(T)": 135.9}, {"member": "Zr(iBu)(NMe2)3", "ωB97M-V": 119.9, "PBE0-D3(BJ)": 119.1, "r²SCAN-D4": 112.4, "ωB97M(2)": 121.6, "CCSD(T)": 121.4}, {"member": "Hf(iBu)(NMe2)3", "ωB97M-V": 121.2, "PBE0-D3(BJ)": 125.2, "r²SCAN-D4": 117.1, "ωB97M(2)": 122.7}, {"member": "Si(iBu)(NMe2)3", "ωB97M-V": 311.7, "PBE0-D3(BJ)": 304.8, "r²SCAN-D4": 293.4, "ωB97M(2)": 314.3, "CCSD(T)": 316.3}], "agreement": {"margin": 4.0, "all methods": {"on_each_member's_sign": {"agree": 4, "disagree": 0}, "on_each_pair's_order": {"agree": 5, "disagree": 0, "too_close_to_tell": 1}}, "PBE0-D3(BJ) against ωB97M-V": {"on_each_member's_sign": {"agree": 4, "disagree": 0}, "on_each_pair's_order": {"agree": 5, "disagree": 0, "too_close_to_tell": 1}, "mean_difference": -0.7, "mean_absolute_difference_as_percent_of_the_mean_size": 1.8, "mean_absolute_difference_in_changes_between_members_as_percent_of_their_mean_size": 5.8}, "r²SCAN-D4 against ωB97M-V": {"on_each_member's_sign": {"agree": 4, "disagree": 0}, "on_each_pair's_order": {"agree": 5, "disagree": 0, "too_close_to_tell": 1}, "mean_difference": -8.75, "mean_absolute_difference_as_percent_of_the_mean_size": 5.1, "mean_absolute_difference_in_changes_between_members_as_percent_of_their_mean_size": 7.6}, "ωB97M(2) against ωB97M-V": {"on_each_member's_sign": {"agree": 4, "disagree": 0}, "on_each_pair's_order": {"agree": 5, "disagree": 0, "too_close_to_tell": 1}, "mean_difference": 1.3, "mean_absolute_difference_as_percent_of_the_mean_size": 0.9, "mean_absolute_difference_in_changes_between_members_as_percent_of_their_mean_size": 1.7}, "CCSD(T) against ωB97M-V": {"on_each_member's_sign": {"agree": 3, "disagree": 0}, "on_each_pair's_order": {"agree": 3, "disagree": 0}, "mean_difference": 1.83, "mean_absolute_difference_as_percent_of_the_mean_size": 1.2, "mean_absolute_difference_in_changes_between_members_as_percent_of_their_mean_size": 2.7}}}]}